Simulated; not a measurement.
{"material": "amorphous Ge₂₂S₆₃Te₁₅", "family": "selector and phase-change alloys", "design": {"base": "S", "second": "Ge", "second_percent": 22, "third": "Te", "third_percent": 15, "fourth": null, "fourth_percent": 0}, "nominal_atomic_percent": {"Ge": 22.0, "S": 63.0, "Te": 15.0}, "method": "One cell of this glass, which learned potentials quenched from the melt and DFT then relaxed. One cell's values scatter about the glass's. The melts were cooled under a load, which was chosen to bring six trial glasses near their measured densities. So fast a quench leaves more disorder than a real glass has, and the composition may really crystallise or unmix. The cells were relaxed in r²SCAN+rVV10 at one k-point, without spin, first by VASP and then more tightly by our DFT code, which moved this cell's atoms by up to 1.01 Å. The density, the neighbours, the spectrum and HSE06's levels are our DFT code's, of the cells as it left them. The moduli, the formation energy and any dielectric constant are VASP's, of the cells as VASP had left them. A cell counts as relaxed if no force is over 0.15 eV/Å. A learned potential proposes how the ions follow a strain or a field, and directions in which it slides are pinned. That can leave one cell's modulus a fifth too high. The moduli are Voigt's averages, an upper bound. Neighbours are counted within 0.4 Å of the sum of their covalent radii but not across four-membered rings, and their means are over the atoms. The mean bond length averages each kind of bond's median. The formation energy is from the elements' crystals and molecules, whose runs had their own cutoff and k-meshes, with no correction. The electrons' responses are plain r²SCAN's. The spectrum is our DFT code's, of independent electrons on a 2×2×2 mesh, with the empty bands raised by HSE06's shift. Tauc's line is fitted where α is 100,000 to 400,000 per cm. The index is at 1550 nm, from that spectrum alone. The index leaves out the defects' absorption, below the Tauc gap or under 0.25 eV in r²SCAN. From that cut up to the foot of the range of Tauc's fit, or to 0.2 eV above the cut if that is higher, ε₂ is capped by a curve of Tauc's form, (1 − cut/E)², which is scaled to meet the spectrum there, so that ε₂ falls to zero with no step. That shape is a choice. The cut, and the share of ε₂ that the cap keeps, are the whole glass's. A nearly gapless cell's index can be a fifth from the others'. In plain r²SCAN this cell's gap is 0.26 eV at Γ, but 0.20 eV on the spectrum's mesh, so a gap at Γ overstates its band gap.", "check_against_measurements": {"summary": "Against measurements on chalcogenide films and glasses, this method's mean error, and its root-mean-square error in a change, were: density 3% low and 4% (32 cases, and 1 with no value); Young's modulus 14% low and 20% (32 cases); index 7% high and 11% (18 cases); dielectric constant κ 4% high and 24% (8 cases, and 2 with no value); Tauc gap 22% low and 29% (27 cases). Over amorphous materials of all sorts, they were 1% high and 2% for 50 bond lengths, and 1% high and 13% for 53 coordination numbers. Between like materials the Tauc gap did no better than predicting no change. There were too few cases to judge dielectric constant κ. No formation energy or thermal conductivity was compared. The check didn't have the cap on the spectrum, or our DFT code's relaxation, spectra and levels, so the errors with those are untested.", "properties": {"density": {"bar": "met", "least_change_taken_as_resolved": "10%"}, "Young's modulus": {"bar": "missed, with an error in a change of 20%, against a bar of 13% and 44% for predicting no change", "least_change_taken_as_resolved": "22%"}, "refractive index": {"bar": "missed, with an error in a change of 11%, against a bar of 3.5% and 22% for predicting no change", "least_change_taken_as_resolved": "13%"}, "mean bond length": {"bar": "missed, with an error in a change of 2.7% among films, against a bar of 2% and 22% for predicting no change", "least_change_taken_as_resolved": "4%"}, "mean coordination number": {"bar": "missed, with an error in a change of 13% (15% among films), against a bar of 10% and 69% for predicting no change", "least_change_taken_as_resolved": "17%"}}, "failed": {"Tauc gap, between like materials": "an error in a change of 29%, against a bar of 9% and 24% for predicting no change"}}, "atoms_in_the_cell": {"Ge": 22, "S": 63, "Te": 15}, "density_g_per_cm3": 3.05, "youngs_modulus_gpa": null, "mean_coordination": 2.48, "mean_bond_length_angstrom": 2.277, "formation_energy_ev_per_atom": -0.159, "refractive_index": 2.234, "tauc_gap_ev": 1.819, "bulk_modulus_gpa": null, "shear_modulus_gpa": null, "hse06_gap_between_levels_at_gamma_ev": 0.38, "failures": ["It gave no response to a field. As VASP had left it, its gap in r²SCAN is under 0.25 eV, which is too narrow for a finite field."], "structure_from_the_learned_potential": {"cubic_cell_side_angstrom": 14.239, "positions_angstrom": {"Ge": [[7.717, 9.774, 9.094], [8.505, 6.896, 9.058], [5.145, 5.913, 9.468], [4.342, 9.498, 9.421], [10.349, 11.722, 7.335], [12.681, 13.152, 1.157], [12.796, 10.384, 8.237], [11.072, 7.678, 1.986], [0.816, 5.842, 5.197], [10.169, 10.991, 1.779], [0.726, 12.997, 3.728], [11.359, 4.436, 8.898], [6.261, 1.854, 6.31], [11.584, 12.851, 4.293], [9.394, 5.062, 3.363], [3.135, 7.421, 7.075], [1.054, 9.228, 9.077], [1.126, 0.894, 0.949], [11.207, 4.499, 12.472], [6.789, 4.631, 4.45], [10.675, 1.587, 10.66], [12.198, 5.92, 4.695]], "S": [[2.51, 10.409, 10.274], [11.224, 11.899, 0.03], [7.417, 8.183, 7.571], [2.25, 7.544, 5.041], [8.379, 12.197, 2.412], [4.558, 2.738, 10.622], [4.793, 5.472, 3.975], [11.937, 12.376, 8.77], [13.557, 0.369, 13.972], [11.064, 7.769, 4.211], [4.636, 5.8, 7.307], [6.43, 5.529, 14.121], [7.293, 3.794, 6.456], [10.351, 6.218, 7.967], [7.01, 13.067, 13.161], [9.317, 14.056, 10.711], [7.573, 0.972, 10.663], [1.085, 9.68, 13.29], [13.293, 9.2, 10.054], [4.111, 9.408, 7.209], [8.337, 11.692, 8.186], [2.964, 1.643, 9.921], [0.111, 11.872, 1.92], [13.482, 12.966, 5.416], [7.241, 5.206, 9.762], [4.849, 7.744, 10.679], [13.071, 8.521, 1.464], [12.515, 5.033, 10.738], [11.453, 10.76, 3.56], [12.735, 4.765, 14.097], [3.899, 4.668, 10.874], [0.926, 0.935, 3.173], [4.195, 2.159, 6.984], [1.731, 6.724, 1.309], [2.42, 11.969, 4.647], [10.845, 4.17, 4.788], [6.324, 1.182, 4.209], [12.823, 1.17, 10.307], [9.447, 8.984, 1.179], [10.288, 5.68, 1.427], [11.519, 0.105, 2.67], [10.656, 2.328, 12.754], [3.056, 14.081, 0.48], [3.54, 6.75, 0.457], [1.392, 3.125, 0.672], [7.352, 0.273, 7.436], [0.53, 10.369, 7.238], [8.884, 8.564, 10.549], [6.417, 0.089, 9.249], [1.816, 1.022, 11.494], [9.942, 13.231, 5.725], [9.719, 3.002, 9.241], [13.898, 5.478, 3.336], [8.018, 6.496, 4.385], [7.904, 3.494, 2.865], [11.145, 9.689, 6.919], [9.4, 5.684, 12.427], [13.348, 6.468, 6.523], [12.991, 3.582, 7.579], [5.837, 2.026, 13.836], [1.671, 7.117, 8.737], [1.871, 3.984, 5.78], [5.944, 10.91, 9.898]], "Te": [[4.536, 13.684, 4.044], [2.802, 13.19, 12.495], [3.638, 10.601, 1.983], [4.345, 4.344, 0.296], [4.188, 10.207, 13.513], [0.329, 3.726, 12.853], [3.145, 3.747, 3.713], [6.856, 0.297, 0.905], [0.108, 7.704, 13.764], [3.208, 0.005, 6.402], [7.39, 10.839, 4.147], [12.814, 1.195, 7.912], [5.698, 9.052, 2.94], [7.812, 3.732, 13.246], [6.903, 10.756, 13.658]]}}, "structure_relaxed_by_dft": {"cubic_cell_side_angstrom": 14.442, "positions_angstrom": {"Ge": [[7.902, 9.687, 9.195], [8.605, 6.782, 9.081], [5.256, 5.802, 9.617], [4.487, 9.401, 9.718], [10.631, 11.715, 7.559], [12.691, 13.568, 1.387], [13.121, 10.391, 8.438], [11.251, 8.015, 1.946], [0.99, 5.961, 5.262], [10.204, 11.386, 2.08], [0.792, 13.289, 3.691], [11.308, 4.243, 8.999], [6.475, 1.828, 6.249], [11.904, 13.058, 4.572], [9.635, 5.306, 3.322], [3.26, 7.424, 7.294], [1.176, 9.199, 9.316], [0.923, 1.052, 0.943], [11.032, 4.292, 12.646], [7.079, 4.722, 4.54], [10.594, 1.404, 10.798], [12.581, 6.087, 4.58]], "S": [[2.642, 10.251, 10.64], [11.164, 12.377, 0.298], [7.517, 8.127, 7.653], [2.451, 7.644, 5.24], [8.431, 12.583, 2.727], [4.641, 2.517, 10.694], [5.069, 5.574, 4.083], [12.195, 12.342, 9.034], [13.389, 0.672, 14.404], [11.499, 7.973, 4.167], [4.747, 5.779, 7.456], [6.562, 5.802, 0.11], [7.54, 3.76, 6.496], [10.391, 6.009, 7.957], [6.308, 14.009, 13.365], [9.261, 14.038, 10.833], [7.491, 0.68, 10.588], [1.186, 8.099, 12.855], [13.591, 9.159, 10.233], [4.228, 9.408, 7.512], [8.564, 11.636, 8.344], [3.098, 1.509, 9.796], [14.389, 12.223, 1.934], [13.902, 13.148, 5.521], [7.354, 5.084, 9.826], [4.962, 7.583, 10.903], [12.963, 8.805, 0.775], [12.286, 4.916, 10.912], [11.646, 11.03, 3.721], [12.574, 4.631, 14.239], [4.045, 4.47, 10.982], [0.98, 1.039, 3.176], [4.412, 2.157, 6.918], [2.2, 7.569, 1.872], [2.593, 12.258, 4.346], [11.238, 4.336, 4.529], [6.595, 1.228, 4.13], [12.767, 1.04, 10.587], [9.516, 9.359, 1.483], [10.326, 6.078, 1.356], [11.693, 0.223, 3.066], [10.363, 2.165, 12.877], [2.673, 14.316, 0.146], [3.825, 7.595, 0.71], [1.319, 3.239, 0.546], [7.471, 0.125, 7.301], [0.703, 10.437, 7.516], [9.083, 8.411, 10.586], [6.46, 14.276, 9.057], [1.631, 1.135, 11.201], [10.295, 13.359, 6.07], [9.702, 2.75, 9.263], [14.384, 5.745, 3.299], [8.305, 6.607, 4.554], [8.193, 3.668, 2.9], [11.5, 9.743, 7.036], [9.245, 5.55, 12.68], [13.629, 6.439, 6.519], [13.078, 3.481, 7.838], [5.183, 2.522, 14.217], [1.751, 7.077, 8.893], [2.037, 4.069, 5.778], [6.153, 10.785, 10.128]], "Te": [[4.689, 14.031, 3.844], [1.979, 13.532, 12.443], [4.3, 11.067, 1.735], [4.266, 5.128, 0.371], [5.302, 10.35, 13.729], [0.067, 3.74, 13.006], [3.323, 3.966, 3.722], [6.417, 0.897, 0.969], [0.276, 7.091, 0.178], [3.382, 0.048, 6.221], [7.534, 11.314, 4.562], [12.906, 1.091, 8.191], [5.926, 9.487, 3.293], [7.52, 3.85, 13.499], [7.509, 11.966, 13.53]]}}, "structure_as_vasp_had_left_it": {"cubic_cell_side_angstrom": 14.402, "positions_angstrom": {"Ge": [[7.841, 9.805, 9.189], [8.548, 6.893, 9.138], [5.184, 5.934, 9.493], [4.436, 9.564, 9.511], [10.518, 11.789, 7.466], [12.728, 13.5, 1.291], [13.013, 10.45, 8.297], [11.318, 7.908, 2.035], [0.929, 5.956, 5.25], [10.288, 11.251, 1.931], [0.753, 13.275, 3.748], [11.32, 4.357, 9.038], [6.44, 1.876, 6.296], [11.792, 13.038, 4.456], [9.604, 5.238, 3.37], [3.26, 7.531, 7.109], [1.139, 9.311, 9.133], [1.004, 1.059, 0.998], [11.168, 4.372, 12.652], [6.989, 4.684, 4.467], [10.625, 1.482, 10.805], [12.459, 6.065, 4.718]], "S": [[2.593, 10.49, 10.359], [11.261, 12.254, 0.163], [7.52, 8.227, 7.648], [2.385, 7.65, 5.067], [8.486, 12.441, 2.556], [4.546, 2.749, 10.835], [4.971, 5.465, 3.928], [12.135, 12.433, 8.878], [13.496, 0.649, 14.298], [11.312, 7.916, 4.266], [4.779, 5.913, 7.303], [6.491, 5.484, 14.392], [7.466, 3.84, 6.477], [10.378, 6.15, 8.056], [6.535, 13.3, 13.391], [9.223, 14.134, 10.934], [7.487, 0.857, 10.721], [1.322, 8.968, 13.006], [13.538, 9.259, 10.108], [4.215, 9.532, 7.293], [8.491, 11.757, 8.332], [3.169, 1.519, 9.941], [0.026, 12.195, 1.938], [13.736, 13.17, 5.507], [7.263, 5.198, 9.854], [4.876, 7.758, 10.731], [13.271, 8.772, 1.365], [12.419, 4.99, 10.912], [11.653, 10.969, 3.653], [12.692, 4.645, 14.285], [3.833, 4.676, 10.807], [0.92, 1.067, 3.234], [4.393, 2.195, 7.04], [2.018, 6.981, 1.578], [2.511, 12.244, 4.521], [11.091, 4.322, 4.759], [6.471, 1.265, 4.175], [12.78, 1.08, 10.469], [9.628, 9.211, 1.335], [10.462, 5.94, 1.427], [11.624, 0.206, 2.9], [10.603, 2.213, 12.912], [2.829, 14.34, 0.302], [3.706, 6.923, 0.553], [1.352, 3.28, 0.657], [7.51, 0.274, 7.447], [0.598, 10.468, 7.299], [8.96, 8.536, 10.649], [6.457, 0.025, 9.174], [1.706, 1.024, 11.303], [10.126, 13.345, 5.892], [9.682, 2.907, 9.371], [14.184, 5.632, 3.362], [8.182, 6.596, 4.436], [8.179, 3.591, 2.897], [11.325, 9.773, 6.996], [9.33, 5.553, 12.659], [13.599, 6.52, 6.584], [13.026, 3.568, 7.795], [5.65, 2.028, 14.04], [1.779, 7.198, 8.757], [2.009, 4.105, 5.854], [6.066, 10.949, 10.01]], "Te": [[4.605, 13.974, 3.976], [2.232, 13.434, 12.573], [3.897, 10.748, 1.952], [4.317, 4.437, 0.21], [4.602, 10.009, 13.782], [0.205, 3.8, 13.014], [3.24, 3.808, 3.786], [6.849, 0.405, 0.899], [0.203, 7.404, 14.15], [3.324, 0.097, 6.36], [7.503, 11.151, 4.343], [12.802, 1.174, 8.071], [5.891, 9.279, 3.168], [7.766, 3.654, 13.469], [7.144, 11.031, 13.779]]}}, "notes_on_the_results": {"why_null": "Values of youngs_modulus_gpa, bulk_modulus_gpa and shear_modulus_gpa that aren't known to be sound are left out."}, "run_times": ["melt and quench on a learned NEP in LAMMPS, and an anneal on PET-MAD-S 1.6, 6 runs (100 atoms): 906 to 940 s each on 4 vCPUs (AMD EPYC).", "r²SCAN+rVV10 relaxation in our DFT code, 6 runs (100 atoms): 67 to 220 s each on 8 vCPUs (AMD EPYC).", "r²SCAN optical spectrum and HSE06 levels in our DFT code, 6 runs (100 atoms): 71 to 208 s each on 16 vCPUs (AMD EPYC, Intel Xeon)."]}